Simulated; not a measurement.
{"step": "(CH3)2NNH2* → N(CH3)2* + NH2*", "covered_by": "Me-amd*, 5 in the cell, or 3.1 a nm²", "abbreviations": {"Me-amd": "N,N'-dimethylacetamidinate, C4H9N2"}, "face": "Ru(0001)", "about": "Part of a network of reactions for the thermal atomic layer deposition of Ru on itself. The slab was cut from the crystal at rev-vdW-DF2's lattice (a = 2.711, c = 4.276 Å), and is 6.4 Å thick, with its lowest 50% of atoms held. In rev-vdW-DF2's tests of this slab with Cl, CO and an adatom, a finer k-mesh than the energies' moved an energy of adsorption by up to 0.01 eV (0.5%), a wider cell (where the site was the same) by 0.01 eV (0.6%), and more held layers by 0.07 eV (3.3%), where the percentages are of those energies' mean size.", "method": "Plane-wave PAW DFT in our DFT code. rev-vdW-DF2 made the structures and vibrations, from starts that learned potentials proposed, and r²SCAN+rVV10, optB88-vdW and RPBE are single points on those structures. optB88-vdW is close kin to rev-vdW-DF2, so their agreement shows little. RPBE has no dispersion, so it binds large fragments too weakly, to the slab and to each other. A star marks what is adsorbed. Energies are electronic, with no zero-point energy unless they say so. PET-MAD ran with D3 dispersion. The slab is Ru100, with its lowest 50 atoms held, in a cell of 1.59 nm² by 25 Å, with a dipole correction. Its k-mesh is 2×2 shifted for structures and 3×3 shifted for energies, which are extrapolated from a Gaussian smearing of 0.2 eV. Each energy had a search for lower electronic states. rev-vdW-DF2's also tested for a magnet, and the other methods have spin only where it found one. In a bond or a structure the slab's atoms are marked (s) and the layer's (l), and z is from the slab's highest atom under the layer alone. Atoms count as bonded within 1.22 times the sum of their covalent radii plus 0.1 Å, and hollows of different stacking aren't told apart. Wavenumbers are with the slab held still, so by the reduced mass the stretch of a bond to one of its atoms is too low, by up to about half where that atom is much the lighter. The layer is held still too, so the stretch of a heavy atom's bond to one of its light atoms can be several times too low. The layer's copies are spectators, and whatever the equation names is added to them. Every structure has that same count, which stay whole on the slab but are arranged anew, and its energy is taken against the layer alone, as its own search arranged it, which needn't be the lowest way. What is added can squeeze the spectators into the rest of a small cell, which can cost more than on a wide face at this coverage. Only a metal atom that is added, bare or in a complex, may bond to spectators, and not if one of its ligands is their like. Any other bond to one counts as another species, and so as another step. Whether such a layer would form, or last at a process's temperature, isn't tested here. Each reactant and product is at its lowest found, in a cell of its own with the whole layer.", "the_layer_alone_in_rev-vdW-DF2": {"copies_by_their_bonds": {"N to 1 Ru (×2)": 3, "N to 1 Ru; N to 2 Ru": 2}}, "search": "The learned potential PET-MAD began 18 scans and 40 guesses with the bonds half made, tried tops in 64 further arrangements of the spectators, and refined the lowest. DFT tried 3 of its lowest paths, and a lower one may exist. Moves between sites, of the spectators too, are taken to be faster than the step.", "known_errors": ["Against 15 barriers of small molecules on Ru, Rh, Ir and NiAl, derived from measurements (three are those of functionals that match molecular beams, one of them RPBE), the mean absolute error was 0.41 eV (46% of the mean size) in rev-vdW-DF2, 0.50 (55%) in r²SCAN+rVV10, 0.35 (39%) in optB88-vdW and 0.16 (18%) in RPBE. On average rev-vdW-DF2 put the 7 from the gas 0.56 eV (77%) too low, the 5 splittings on the surface 0.29 eV (31%) too low and the 3 recombinations 0.28 eV (22%) too high. In rev-vdW-DF2, 29 differences between them of over 0.2 eV (0.87 on average) were 58% off, and 86% had the right sign. So rev-vdW-DF2 missed our pass mark (0.2 eV and 25%, with differences under 50% off and 85% right in sign). RPBE met it. Trends between faces are barely tested. No measured case had a halogen, a precursor or a large ligand, or was on Mo or a silicide.", "That check is of clean faces. Among spectators only two values were checked, water's binding among O on Ru and CO's barrier to burning among O on Rh (with 0.44 of a layer, against the measured 0.5), and the mean absolute error was 0.18 eV (20% of the mean size) in rev-vdW-DF2, 0.33 (37%) in r²SCAN+rVV10, 0.18 (21%) in optB88-vdW and 0.27 (30%) in RPBE. These are too few for a pass.", "A lower arrangement may exist. A fragment that is no step's reactant has seldom had such a start.", "Of 161 random states and tops on covered faces, a search twice as long from another seed found one lower by over 0.1 eV for 29 (18%), by 1.12 eV at most, and only a higher one for 25. It found one for 1 of the 2 that had none.", "In 14 random cases with no spin in the narrower cells, VASP's r²SCAN+rVV10 gave the saddles' heights over their two ends within 0.008 eV of this program's on average (1.0% of their mean size), and 0.04 eV at worst."], "outcome": "The top is a saddle that was converged on DFT's forces, with a negative curvature along its mode. DFT relaxations from its two sides gave the structures before and after it. Those could stop at 0.05 eV/Å, so either may be a shelf and no true minimum.", "top_above_the_reactants_eV": {"covered": {"rev-vdW-DF2": 1.0, "r²SCAN+rVV10": 1.06, "optB88-vdW": 0.95, "RPBE": 1.38, "range": "0.43 eV, 39% of their mean size (0.11 eV without RPBE)"}, "clean": {"rev-vdW-DF2": 0.34, "r²SCAN+rVV10": 0.44, "optB88-vdW": 0.3, "RPBE": 0.34}}, "top_above_the_free_molecule_eV": {"covered": {"rev-vdW-DF2": 0.65, "r²SCAN+rVV10": 0.44, "optB88-vdW": 0.51, "RPBE": 3.04, "range": "2.60 eV, 224% of their mean size (0.21 eV without RPBE)", "signs": "agree"}, "clean": {"rev-vdW-DF2": -1.47, "r²SCAN+rVV10": -1.63, "optB88-vdW": -1.51, "RPBE": -0.15}}, "rise_of_the_top_from_the_clean_face_eV": {"rev-vdW-DF2": 2.12, "r²SCAN+rVV10": 2.07, "optB88-vdW": 2.02, "RPBE": 3.19, "range": "1.17 eV, 50% of their mean size (0.10 eV without RPBE)", "signs": "agree"}, "rates": {"about": "By transition-state theory, at kT/h over the highest in free energy of the top and the two sides, with no tunnelling, diffusion or count of equivalent paths. Where two fragments meet, a constant is per site, and is to be multiplied by both coverages. The adsorbate's atoms vibrate harmonically on a rigid slab, with imaginary modes and those under 50 cm⁻¹ raised to that, which understates the entropy of what is loosely bound. They leave out the layer's own vibrations and the entropy of its arrangements. The products apart have no energy here, so no rise to them is counted.", "°C": [200, 300, 400], "forward": {"rev-vdW-DF2_zero_point_change_to_the_top_eV": -0.04, "rev-vdW-DF2_prefactor_over_the_top_at_300_°C_per_s": "1.2e+12", "log10_rate_constant_per_s": {"rev-vdW-DF2": [1.9, 3.7, 5.0], "r²SCAN+rVV10": [1.2, 3.2, 4.5], "optB88-vdW": [2.5, 4.2, 5.4], "RPBE": [-2.2, 0.3, 2.1], "range": [4.7, 3.9, 3.3], "range_without_RPBE": [1.3, 1.0, 0.9]}}, "from_the_gas": {"about": "Of an ideal gas that is trapped at every collision, and then either leaves or takes this step, on 15 sites a nm². It assumes a free way to where the path begins, which may be a ready hole in the layer, so the real chance may be orders of magnitude lower.", "collisions_per_site_and_s_at_10_Pa": [10000.0, 9500.0, 8700.0], "log10_chance_per_collision_if_the_way_in_is_free": {"rev-vdW-DF2": [-12.6, -11.3, -10.3], "r²SCAN+rVV10": [-10.4, -9.5, -8.8], "optB88-vdW": [-11.2, -10.1, -9.3], "RPBE": [-38.1, -32.3, -28.2], "range": [27.7, 22.8, 19.4], "range_without_RPBE": [2.2, 1.8, 1.5]}}}, "in_rev-vdW-DF2": {"apart": {"(CH3)2NNH2*": "N to 1 Ru", "NH2*": "N to 2 Ru"}, "along_the_path": {"before": {"eV_against_the_top_on_the_structures_mesh": -0.64, "parting_N5–N10_Å": 1.45, "bonded": "N to 1 Ru"}, "top": {"eV_against_the_top_on_the_structures_mesh": 0.0, "parting_N5–N10_Å": 1.86, "bonded": "N to 1 Ru (×2)"}, "after": {"eV_against_the_top_on_the_structures_mesh": -2.07, "parting_N5–N10_Å": 3.03, "bonded": "N to 2 Ru (×2)"}}, "at_the_top": {"bonds_to_the_slab_Å": {"N5–Ru(s)": [2.25], "N10–Ru(s)": [2.0]}, "own_bonds_Å": {"C1–N5": 1.46, "N5–C6": 1.46}, "bader_charge_e": -0.15, "bader_charges_e": {"C1": 0.3, "N5": -0.75, "C6": 0.31, "N10": -0.8}, "work_function_eV": {"the_layer_alone": 2.63, "with_it": 2.54}, "wavenumbers_cm-1": "410i 130 143 161 205 228 252 300 365 390 463 540 596 831 878 905 994 1054 1096 1156 1171 1360 1380 1383 1401 1423 1431 1443 2823 2847 2890 3034 3049 3070 3268 3402", "to_the_nearest_spectators_Å": ["H7–H(l) 1.83", "H8–H(l) 1.86", "H7–H(l) 2.21"], "structure_Å": "C1 0.00 0.00 2.91; H2 -0.63 0.09 3.82; H3 -0.44 -0.76 2.23; H4 0.98 -0.37 3.22; N5 0.10 1.28 2.23; C6 0.43 2.36 3.15; H7 0.34 3.31 2.62; H8 1.48 2.28 3.47; H9 -0.22 2.34 4.05; N10 -1.72 1.56 1.92; H11 -1.89 2.43 2.43; H12 -2.15 0.76 2.40; Ru(s) 0.78 1.49 0.09; Ru(s) -1.89 1.54 -0.08; H(l) -0.86 4.59 2.10; H(l) 2.57 0.79 3.73; H(l) 1.13 5.09 3.67"}}, "notes": ["Some of the clean face's values are from a cell of another width.", "In RPBE the reactant lies above the free molecule at this structure, so barriers and rates from that state mean little there."], "run_times": ["a search for a fragment's layers with the learned potential PET-MAD (220 atoms): 5,787 s on 16 vCPUs (AMD EPYC).", "anneals by molecular dynamics, and relaxations with a learned potential, and not DFT (175 atoms): 136 s on one shared H100.", "relaxations with a learned potential, and not DFT (175 atoms): 3 s on one shared H100.", "rev-vdW-DF2 relaxation of a slab in our DFT code, 4 runs (175 atoms): 212 to 501 s each on 16 vCPUs (AMD EPYC).", "rev-vdW-DF2 single point on a slab in our DFT code, with a search for lower electronic states, 3 runs (175 to 187 atoms): 58 to 923 s each on 16 vCPUs (AMD EPYC).", "a search for a fragment's poses with the learned potential PET-MAD (112 atoms): 613 s on 16 vCPUs (AMD EPYC).", "a search for a step's saddles with the learned potential PET-MAD, 2 runs (112 to 187 atoms): 1,405 to 5,407 s each on 16 vCPUs (AMD EPYC).", "a search for a fragment's poses among spectators with the learned potential PET-MAD (187 atoms): 1,069 s on 16 vCPUs (AMD EPYC).", "rev-vdW-DF2 search for a saddle and its ends in our DFT code, with the learned potential PET-MAD choosing the steps (187 atoms): 2,765 s on 16 vCPUs (AMD EPYC).", "r²SCAN+rVV10 single point on a slab in our DFT code, with a search for lower electronic states, 2 runs (175 to 187 atoms): 311 to 472 s each on 16 vCPUs (AMD EPYC).", "optB88-vdW single point on a slab in our DFT code, with a search for lower electronic states, 2 runs (175 to 187 atoms): 117 to 180 s each on 16 vCPUs (AMD EPYC).", "RPBE single point on a slab in our DFT code, with a search for lower electronic states, 2 runs (175 to 187 atoms): 86 to 197 s each on 16 vCPUs (AMD EPYC, Intel Xeon).", "rev-vdW-DF2 force constants of an adsorbate by finite differences in our DFT code, 2 runs (187 atoms): 1,353 to 4,011 s each on 16 vCPUs (AMD EPYC, Intel Xeon)."]}